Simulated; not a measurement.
{"formula": "CaAlSiO4F", "space_group": "C2/c", "property": "point defect", "of": {"defect": "F vacancy"}, "method": {"name": "HSE06 supercell at one k-point, with the atoms held where r²SCAN left them after a search in PBEsol, and corrected for its size", "program": "VASP 6.6.1, with our DFT code for the band gap and the permittivities, and pydefect 0.10.1 for the correction", "known_error": "Seven anion vacancies' levels were 0.5 eV from measured ones on average."}, "notes": ["Charges from +1 to −1 were calculated, in a supercell of 80 atoms whose images lie 9.8 Å apart. There, at one mean-value k-point, away from Γ, VASP relaxed seven defect structures with PBEsol, and then, with r²SCAN, the best at each charge that the defect held. A relaxation stops, often at its first step in the second functional, once it is predicted to gain under 4 meV more in the first or 8 meV in the second, and that gain is counted. One that runs out of steps may have up to 50 meV left. The size correction (after Kumagai and Oba) uses a static permittivity of 7.2 to 12.4 by axis.", "The remaining notes are on the crystal's structure and ground state.", "The gap in r²SCAN is typically 20 to 30% too narrow, by our tests."], "caution": "Some of these results are doubtful; see the notes after them.", "values": {"host_band_gap_eV": 7.27, "stable_charges": [1, 0, -1], "transition_levels": [{"charges": "+1/0", "above_valence_band_eV": 4.41, "below_conduction_band_eV": 2.86}, {"charges": "0/-1", "above_valence_band_eV": 5.05, "below_conduction_band_eV": 2.22}]}, "structure": {"cell": {"a": 6.445, "b": 8.503, "c": 6.923, "beta": 114.81}, "sites": [["Ca", "4e", 0, 0.3356, 0.25], ["Al", "4a", 0, 0, 0], ["Si", "4e", 0, 0.6855, 0.25], ["O", "8f", 0.0981, 0.2054, 0.6113], ["O", "8f", 0.196, 0.4345, 0.9075], ["F", "4e", 0, 0.0676, 0.25]], "relaxed_in": "r²SCAN", "starting_structure": "a measured one from the Crystallography Open Database"}, "ground_state": {"method": "r²SCAN", "program": "our DFT code", "energy_above_hull_meV_per_atom": 0, "magnetic_order": "none"}, "notes_on_the_results": {"notes": ["VASP then ran HSE06 on three of the defect's structures and on the perfect cell, with the atoms held. Those are the states that were stable in r²SCAN or might become so, and the hybrid hasn't tested any other charge. The valence-band top is the perfect cell's highest level, moved by r²SCAN's step from its k-point to the true top, and the gap of 7.3 eV is HSE06's by our DFT code.", "As the Fermi level rises through the gap, the defect's charge goes from +1 to 0, then −1. (+1/0) lies 4.41 eV above the valence-band top and 2.86 eV below the conduction-band bottom. (0/−1) lies 5.05 eV above the valence-band top and 2.22 eV below the conduction-band bottom.", "Counting from the valence-band top, the study from r²SCAN's energies, in the same gap, has (+1/0) at 4.37 eV; (0/−1) at 5.18 eV.", "At a charge of +1, its 2 nearest Al (at first 1.82 Å away) move about 0.15 Å outwards. At a charge of 0, with one unpaired electron and 48% of the atoms' spin on two Al and one Ca, its 2 nearest Al (at first 1.82 Å away) move about 0.1 Å inwards. At a charge of −1, its 2 nearest Al (at first 1.82 Å away) move about 0.35 Å inwards.", "HSE06 often makes so wide a gap too narrow, by a few tenths of an eV or, in the widest, by over 2 eV, so levels may lie further from one edge or both than is given, and one just inside the true gap may be missed."]}, "run_times": {"this_property": ["Our DFT code, r²SCAN single point (16 atoms, 63 k-points): 8 s on 4 vCPUs (AMD EPYC).", "Our DFT code, HSE06 single point (16 atoms, 30 k-points): 19 s on 16 vCPUs (AMD EPYC).", "Our DFT code, r²SCAN single point with band energies (16 atoms, 135 k-points, bands at 4 k-points): 17 s on 4 vCPUs (AMD EPYC).", "Our DFT code, r²SCAN DFPT Γ-point phonons, permittivity and Born charges with their ground state (16 atoms, 63 k-points, further k-points of its own for the field's response): 32 s on 16 vCPUs (AMD EPYC).", "pydefect, finite-size charge corrections, 8 runs: 1 to 2 s each on 4 vCPUs, summing to 15 s.", "Its runs, timed or not, include those on the perfect crystal, and the semilocal search for the defect's structures."]}}